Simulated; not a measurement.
{"formula": "Cs2ThS3", "space_group": "C2/m", "property": "relaxed structure and formation energy", "method": {"name": "r²SCAN+rVV10", "program": "our DFT code"}, "notes": ["A learned potential took the relaxation's first steps, and DFT finished it. No distortion of lower symmetry was looked for, except any that an order of spins or orbitals brings, so the crystal may be unstable against one.", "The values with spin–orbit coupling rest on a further run, with no atom moved. All the others leave it out. In our tests on ThN and ThTe, the coupling raised the formation energy by 0.01 eV per atom in our DFT code, but by 0.06 and 0.03 in VASP.", "The hull is built from a list of measured and predicted phases of these elements, in the same method. Most of those were relaxed by a learned potential and then loosely by DFT, which in a few left the potential's cell as it was.", "In our tests the cohesive energies of Th to Cm missed by up to 1 eV per atom.", "A label such as Cs1 counts that element's sites, in the structure's order.", "The formation energy is relative to bcc Cs, fcc Th and orthorhombic S₈.", "Thorium has no stable isotope, so this crystal is radioactive.", "The gap in r²SCAN+rVV10 is typically 20 to 30% too narrow, by our tests."], "values": {"formation_energy_eV_per_atom": -1.94, "energy_above_hull_meV_per_atom": 0, "cohesive_energy_eV_per_atom": 4.8, "band_gap_eV": 3.01, "gap_is_direct": false, "least_direct_gap_eV": 3.21, "density_g_per_cm3": 4.87, "volume_Å3_per_atom": 33.79, "magnetic_order": "none", "formation_energy_with_spin_orbit_eV_per_atom": -1.94, "band_gap_with_spin_orbit_eV": 3.0, "least_direct_gap_with_spin_orbit_eV": 3.2, "dimensions_of_bonding": 3, "is_polar": false, "nearest_neighbours_Å": {"Th–S": 2.82, "Cs–S": 3.28}, "neighbours": {"Cs1": "6 S (2 at 3.28 and 4 at 3.70 Å, the nearest two 180° apart)", "Cs2": "6 S (2 at 3.35 and 4 at 3.40 Å) [CsS₆ octahedron, angles 79 to 101°]", "Cs3": "6 S (2 at 3.34, 2 at 3.60 and 2 at 3.77 Å)", "Th": "6 S (2 at 2.82 and 4 at 2.83 Å) [ThS₆ octahedron, angles 77 to 102°]", "S1": "2 Th at 2.82 Å (103° apart) and 4 Cs (1 at 3.28, 1 at 3.35 and 2 at 3.60 Å)", "S2": "2 Th at 2.83 Å (102° apart) and 4 Cs at 3.34 to 3.77 Å"}, "shortest_distances_of_other_pairs_Å": {"Cs–Cs": 3.91}, "lowest_mixture_of_other_formulas": [{"formula": "Cs2Th2S5", "space_group": "Cmce", "share_of_atoms": 0.75, "formation_energy_eV_per_atom": -2.089, "structure_is_from": "Alexandria"}, {"formula": "Cs2S", "space_group": "Pnma", "share_of_atoms": 0.25, "formation_energy_eV_per_atom": -1.279, "structure_is_from": "the Materials Project"}], "energy_above_that_mixture_meV_per_atom": -54}, "structure": {"cell": {"a": 7.647, "b": 13.172, "c": 8.45, "beta": 107.68}, "sites": [["Cs", "2a", 0, 0, 0], ["Cs", "2d", 0, 0.5, 0.5], ["Cs", "4g", 0, 0.3517, 0], ["Th", "4h", 0, 0.1679, 0.5], ["S", "4i", 0.1741, 0, 0.6895], ["S", "8j", 0.2355, 0.1967, 0.3026]], "relaxed_in": "r²SCAN+rVV10", "before_relaxation": {"source": "a guess, made by putting other elements into another crystal's structure, and relaxing or resizing it with learned potentials", "space_group": "C2/m", "cell": {"a": 7.668, "b": 13.244, "c": 8.506, "beta": 107.97}, "sites": [["Cs", "2a", 0, 0, 0], ["Cs", "2d", 0, 0.5, 0.5], ["Cs", "4g", 0, 0.3485, 0], ["Th", "4h", 0, 0.1673, 0.5], ["S", "4i", 0.1772, 0, 0.6913], ["S", "8j", 0.2374, 0.1951, 0.3049]]}}, "notes_on_the_results": {"notes": ["Through its 6 S, Th shares edges with 3 Th. That count leaves out Cs.", "Learned potentials relaxed some other structures of this formula and put them higher, and DFT didn't calculate them, so one may still be lower. The nearest is in space group Fddd, and is estimated to lie about 10 meV per atom higher.", "The relaxed crystal is itself among the listed phases, one built by analogy with a form of Na₂US₃.", "No moments survive from a start with parallel spins.", "The band gap is indirect, from Γ to the zone-boundary point k = (0.5, 0.5, −0.5). The least direct gap lies at the zone-boundary point k = (0.5, 0.5, −0.5). Here k is in the reciprocal axes of the conventional cell."], "on_the_method": {"known_error": "On compounds with a large volume per atom in our tests, it missed measured formation enthalpies by 0.06 eV per atom and volumes by 1.7% on average. Its competing phases and elements may have used any of our builds. Put on one zero, their energies agreed within 0.13 meV per atom in nine of ten, but about one magnetic run in fifty ended in another state."}}, "run_times": {"relaxation_and_ground_state": ["The learned potential PET-MAD, first guess at the structure, which DFT may not use (12 atoms): 11 s on 4 vCPUs (Intel Xeon).", "Our DFT code, r²SCAN+rVV10 single point, 2 runs (12 atoms): 11 s (18 k-points) and 15 s (3×3×3 k-mesh, spin-polarised) on 4 vCPUs (Intel Xeon).", "Our DFT code, r²SCAN+rVV10 single point (12 atoms, 100 k-points): 17 s on 16 vCPUs (Intel Xeon).", "Our DFT code, r²SCAN+rVV10 relaxation (12 atoms, 3×3×3 k-mesh, 6 steps): 18 s on 16 vCPUs (Intel Xeon).", "Our DFT code, r²SCAN+rVV10 single point with band energies, 2 runs (12 atoms, 3×3×3 k-mesh): 6 s (bands at 73 k-points) and 7 s (bands at 33 k-points) on 16 vCPUs (AMD EPYC).", "Our DFT code, r²SCAN+rVV10+SOC single point with band energies (12 atoms, 18 k-points, bands at 10 k-points): 12 s on 16 vCPUs (Intel Xeon).", "Together these used 18 vCPU-minutes."]}}